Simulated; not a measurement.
{"formula": "Sr2Cu2O5", "space_group": "Pbam", "property": "dilute substitutional solute", "of": {"solute": "Zn"}, "method": {"name": "r²SCAN supercell, relaxed in a fixed cell and corrected for its strain", "program": "dft", "known_error": "In pure non-magnetic metals, plain r²SCAN missed 22 measured heats of solution by 0.13 eV on average and up to 0.5, 32 changes of volume by 0.6 Å³ and up to 3.8, with transition metals' the worst, and 18 bindings with a vacancy by 0.07 eV and up to 0.2, and all three heats at saturation were 0.3 to 0.7 eV too high; no compound was checked."}, "notes": ["One atom of Zn took the place of one of Cu or O or Sr in a supercell of 108 atoms that repeats every 11.0 Å, and the atoms were relaxed in the fixed cell. Each of five unlike sites was calculated.", "An element's sites are numbered in the order in which the structure lists them."], "caution": "The crystal's structure or ground state is in some doubt; see the notes after the results.", "values": {"replaces": "Cu", "heat_of_solution_from_its_element_eV": -1.98, "chemical_potential_of_the_replaced_atom_for_that_heat_from_its_element_eV": -0.94, "heat_of_solution_at_saturation_eV": 0.53, "change_of_volume_Å3_per_solute_atom": 3.5}, "structure": {"cell": {"a": 5.481, "b": 10.898, "c": 3.695}, "sites": [["Sr", "4g", 0.2168, 0.1348, 0], ["Cu", "4h", 0.2436, 0.3783, 0.5], ["O", "2b", 0, 0, 0.5], ["O", "4g", 0.2022, 0.4027, 0], ["O", "4h", 0.0105, 0.732, 0.5]], "relaxed_in": "r²SCAN", "starting_structure": "a calculated one from the Materials Project"}, "ground_state": {"method": "r²SCAN", "program": "dft", "energy_above_hull_meV_per_atom": 55, "magnetic_order": "none"}, "notes_on_the_results": {"notes": ["Its heat of solution on Cu is −1.98 eV, counted from hcp Zn (space group P6_3/mmc), so dissolving it gives off heat. By these energies the host lies above a mixture of other phases, and so can't grow in equilibrium. The conditions that those would set stand in for its growth, and of them the one that needs the least of its gas is taken, with a chemical potential, counted from the element at 0 K, of −0.94 eV for Cu, in equilibrium with solid SrCu₂O₄ (structure by analogy), solid Sr₄Cu₂O₇ from the Materials Project and solid Sr₂CuO₃ from the Materials Project. Those conditions are richer in its gas than 1 bar at 1000 K, so that limit isn't kept here. The heat would be −0.76 eV on O2, −0.49 eV on Sr, 0.42 eV on O3 and 1.03 eV on O1. At saturation the heat on Cu is 0.53 eV, with chemical potentials, counted from the elements at 0 K, of −2.51 eV for Zn and −0.94 eV for Cu, in equilibrium with solid SrCu₂O₄ (structure by analogy), solid Sr₄Cu₂O₇ from the Materials Project, solid ZnO from the Materials Project and solid Sr₂CuO₃ from the Materials Project. That heat depends on how stable solid SrCu₂O₄ really is, for which only a predicted structure was used. The higher the heat at saturation, the less dissolves. The host lies 55 meV per atom above its competing phases of other formulas, and is taken as level with them for the chemical potentials, which is a convention: setting them by the host and some of those phases could move a heat by many times that much.", "With the Zn on Cu, relaxing moves the nearest atoms: 5 O by 0.01 to 0.11 Å outwards. The Zn ends 0.09 Å off the site, and as nearest neighbours has 5 O at 1.94 to 2.01 Å. By the cell's stress and the host's bulk modulus, each atom of Zn would swell the crystal by 3.5 Å³, or 28% of a mean atom's volume. The Zn itself has next to no moment. The cell has a net moment of 0.89 μB. The host's largest moments, up to 0.32 μB, are on 1 Cu at 3.9 Å from the solute's site. The heat is that of this magnetic state, though a real metal may screen such moments, and the functional may overstate them.", "On O2 the Zn would change the volume by +16.4 Å³, ends 0.77 Å off the site, and has 3 O at 1.92 to 1.96 Å. On Sr it would change the volume by −4.9 Å³, ends 0.53 Å off the site, and has 4 O at 2.05 to 2.17 Å. On O3 it would change the volume by +20.6 Å³, ends 1.47 Å off the site, and has 3 O at 1.91 to 1.97 Å. On O1 it would change the volume by +26.8 Å³, ends 1.61 Å off the site, and has 3 O at 1.82 to 1.98 Å.", "No site between the atoms was calculated. Each cell was relaxed again after the Zn had been pushed 0.3 Å off its place, so that no symmetry could hold it. That lowered the cell's energy by 0.03 eV for the lone Zn on Sr and 0.85 eV for the lone Zn on O1, and the results above are for those forms. A lower form may still have been missed. Zero-point motion and the entropy of vibrations are left out.", "The remaining notes are on the crystal's structure and ground state.", "Learned potentials relaxed some other structures of this formula and put them higher, and DFT didn't calculate them, so one may still be lower.", "By the formula's charges, there are holes on its Cu or its anions, which r²SCAN may spread too far. So the real crystal may have moments or a gap, as most other salts with such holes do in our calculations."]}, "run_times": {"this_property": ["Choice of a supercell: 2 s on 16 vCPUs (AMD EPYC).", "r²SCAN single point (18 atoms, 864 k-points): 19 s on 16 vCPUs (AMD EPYC).", "r²SCAN single point, 13 runs: from 19 s (18 atoms, 864 k-points) to 11 min (108 atoms, 144 k-points) on 16 vCPUs (AMD EPYC), summing to 67 min.", "r²SCAN single point, 4 runs (108 atoms, 144 k-points, spin-polarised): 9.4 to 22 min each on 32 vCPUs, summing to 54 min.", "r²SCAN relaxation in a fixed cell, 21 runs (108 atoms, 3×3×3 k-mesh): from 85 s (6 steps) to 30 min (spin-polarised, 23 steps) on 16 vCPUs (AMD EPYC), summing to 2.0 h.", "Together these used 79 vCPU-hours.", "Its runs, timed or not, include those on the perfect crystal, but not any shared ones behind its elements' energies and its competing phases."]}}